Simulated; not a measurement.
{"formula": "LiBaB3S6", "space_group": "Cc", "property": "band gap", "method": {"name": "HSE06, without phonons or spin–orbit coupling, but for the values that name the coupling", "program": "dft", "known_error": "In our tests on 150 semiconductors to which it gave 1 to 4 eV, HSE06 missed the measured gap by 0.3 eV on average, and was up to about 1 eV too narrow in ionic ones."}, "notes": ["HSE06's band edges were sought on its k-mesh, at points where the ground state's bands lie at or near their edges, and where its own levels pointed to a narrower gap. So a place that symmetry doesn't fix is usually taken from those bands, and is only rough.", "Coordinates of k are in the reciprocal axes of the conventional cell."], "structure": {"cell": {"a": 15.182, "b": 8.879, "c": 8.284, "beta": 117.45}, "sites": [["Li", "4a", 0, 0.1007, 0], ["Ba", "4a", 0.1577, 0.379, 0.4544], ["B", "4a", 0.1973, 0.042, 0.8814], ["B", "4a", 0.3281, 0.315, 0.9048], ["B", "4a", 0.417, 0.0003, 0.98], ["S", "4a", 0.0209, 0.3819, 0.0247], ["S", "4a", 0.0822, 0.0375, 0.3443], ["S", "4a", 0.2061, 0.2466, 0.8654], ["S", "4a", 0.2982, 0.0888, 0.4245], ["S", "4a", 0.3279, 0.4921, 0.3475], ["S", "4a", 0.4404, 0.202, 0.9879]], "relaxed_in": "r²SCAN", "starting_structure": "a measured one from the Crystallography Open Database"}, "values": {"band_gap_eV": 3.84, "gap_type": "indirect", "valence_top_at": "near k = (0, 0.67, 0)", "conduction_bottom_at": "near k = (0.55, 0.31, −0.27)", "least_direct_gap_eV": 3.95, "least_direct_gap_at": "near k = (0.46, 0.37, −0.27)", "band_gap_with_spin_orbit_eV": 3.83}, "ground_state": {"method": "r²SCAN", "program": "dft", "energy_above_hull_meV_per_atom": 0, "band_gap_eV": 3.14, "magnetic_order": "none"}, "notes_on_the_results": {"notes": ["The gap with spin–orbit coupling is HSE06's, less the 0.01 eV that the coupling takes from the gap in r²SCAN on this structure."]}, "run_times": {"this_property": ["HSE06 single point with band energies (22 atoms, 16 k-points, bands at 6 k-points): 47 s on 16 vCPUs (AMD EPYC).", "r²SCAN+SOC single point with band energies (22 atoms, 24 k-points, with a search for the band edges over many further k-points): 1.8 min on 16 vCPUs (AMD EPYC).", "Together these used 41 vCPU-minutes.", "Of these, the runs added for a study of the band edges with spin–orbit coupling (methods run: r²SCAN+SOC) used 28 vCPU-minutes.", "A calculation may also rest on runs that weren't added for it."]}}